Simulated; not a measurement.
{"formula": "SrZnB2O5", "space_group": "C2", "property": "lattice thermal conductivity", "of": {"temperature_K": 300}, "method": {"name": "the phonons' Boltzmann equation with three-phonon, four-phonon and isotope scattering, and wave-like tunnelling between branches, on forces from r²SCAN", "program": "The DFT code, phono3py 4.13 and FourPhonon 1.3, with our own scripts for the force constants", "known_error": "In our test of r²SCAN near 300 K on 44 crystals that are bonded in three dimensions, it lay typically 13% above single crystals' measured values and 50% above polycrystals', and one in ten was off by a factor of 2."}, "notes": ["The crystal is taken as perfectly ordered, and any mixing of its elements on one kind of site, as in a solid solution, would usually lower the conductivity, and greatly if their masses differ widely.", "The conductivity is a mean over directions, for the perfect lattice as it is at 0 K, whether or not that survives to this temperature.", "The force constants were fitted to the forces in 158 randomly displaced supercells, with Born charges found by perturbation theory with r²SCAN.", "The strongest bonds set the cubic forces' share, which says little of a loosely held atom.", "The carriers' medians are weighted by the heat that each mode carries, and that of the free path needn't be the product of the other two. These medians follow whichever modes still carry the heat, so more scattering can raise them.", "Branches are counted from the lowest at each wavevector.", "The phonons' mesh has 1,170 wavevectors, and a listed mode's share of the heat is that of all its equivalent wavevectors together. The modes nearest Γ also stand for the longer waves that the mesh misses, so their shares, and those of the lowest frequencies, depend on the mesh. The four-phonon rates are sampled at random, so the lifetime and share of a mode that is scattered mostly that way can be far off.", "Tunnelling between branches is in the conductivity, and is left out of the shares of the heat and of the medians.", "An element's sites are numbered in the order in which the structure lists them.", "Wavevectors q are in the reciprocal axes of the conventional cell. After ≡ comes the shortest equivalent one.", "The remaining notes are on the crystal's structure and ground state.", "The gap in r²SCAN is typically 20 to 30% too narrow, by our tests."], "structure": {"cell": {"a": 6.214, "b": 9.062, "c": 3.816, "beta": 98.05}, "sites": [["Sr", "2a", 0, 0, 0], ["Zn", "2b", 0, 0.4157, 0.5], ["B", "4c", 0.1789, 0.7046, 0.3702], ["O", "2b", 0, 0.7716, 0.5], ["O", "4c", 0.1991, 0.2922, 0.8123], ["O", "4c", 0.226, 0.5591, 0.4235]], "relaxed_in": "r²SCAN", "starting_structure": "a calculated one, made by putting other elements into a structure from the Materials Project or the Crystallography Open Database and relaxing it with the learned potential PET-OMat"}, "values": {"conductivity_W_per_m_K": 3.1, "conductivity_by_axis_W_per_m_K": {"a": 4.2, "b": 2.8, "c": 2.2}, "principal_conductivities_W_per_m_K": [2.1, 2.8, 4.2], "isotopically_pure_conductivity_W_per_m_K": 3.1, "conductivity_in_100_nm_grains_W_per_m_K": 2.3, "conductivity_by_axis_within_one_100_nm_grain_W_per_m_K": {"a": 3.1, "b": 2.2, "c": 1.7}, "frequency_below_which_heat_is_carried_in_100_nm_grains_cm-1": {"50%": 57, "90%": 152}, "percent_of_heat_by_the_lowest_three_branches_in_100_nm_grains": 82, "lattice_thermal_diffusivity_mm2_per_s": 1.4, "isochoric_heat_capacity_MJ_per_m3_K": 2.26, "heat_carriers": {"median_free_path_nm": 25, "median_speed_km_per_s": 3.0, "median_lifetime_ps": 7.3, "percent_of_heat_capacity_that_carries_half_the_heat": 0.66}, "frequency_below_which_heat_is_carried_cm-1": {"50%": 50, "90%": 129}, "percent_of_heat_by_frequency_cm-1": {"0 to 20": 6, "20 to 40": 27, "40 to 60": 32, "60 to 80": 14, "80 to 100": 6, "100 to 120": 4, "120 to 140": 3, "140 to 160": 2, "160 to 180": 1, "180 to 200": 1, "over 200": 5}, "percent_of_heat_by_branch": {"1": 27, "2": 32, "3": 28, "4": 3, "5": 3, "6": 1, "7 to 27": 7}, "modes_that_carry_the_most_heat": [{"branch": 3, "at": "q = (1/9, 0, 0)", "equivalent_wavevectors": 2, "frequency_cm-1": 36, "speed_km_per_s": 6.1, "lifetime_ps": 28, "percent_of_heat": 3.9}, {"branch": 3, "at": "q = (0, 1/5, 0)", "equivalent_wavevectors": 2, "frequency_cm-1": 48, "speed_km_per_s": 6.2, "lifetime_ps": 16, "percent_of_heat": 3.0}, {"branch": 2, "at": "q = (0, 0, 1/13)", "equivalent_wavevectors": 2, "frequency_cm-1": 20, "speed_km_per_s": 4.9, "lifetime_ps": 28, "percent_of_heat": 3.0}, {"branch": 3, "at": "q = (0, 0, 1/13)", "equivalent_wavevectors": 2, "frequency_cm-1": 29, "speed_km_per_s": 4.6, "lifetime_ps": 31, "percent_of_heat": 2.9}, {"branch": 2, "at": "q = (1/9, 1/5, 0)", "equivalent_wavevectors": 4, "frequency_cm-1": 37, "speed_km_per_s": 4.0, "lifetime_ps": 20, "percent_of_heat": 2.5}, {"branch": 3, "at": "q = (1/9, 1/5, 0)", "equivalent_wavevectors": 4, "frequency_cm-1": 53, "speed_km_per_s": 5.3, "lifetime_ps": 10, "percent_of_heat": 2.2}, {"branch": 3, "at": "q = (0, 1/5, 1/13)", "equivalent_wavevectors": 4, "frequency_cm-1": 51, "speed_km_per_s": 5.6, "lifetime_ps": 8.9, "percent_of_heat": 2.2}, {"branch": 1, "at": "q = (1/9, 0, 0)", "equivalent_wavevectors": 2, "frequency_cm-1": 16, "speed_km_per_s": 3.6, "lifetime_ps": 43, "percent_of_heat": 2.1}], "heat_capacity_weighted_anharmonic_linewidth_percent_of_frequency": 3.8, "cubic_forces_at_classical_thermal_displacements_percent_of_harmonic": 14, "four_phonon_percent_of_heat_carrying_phonons_scattering": 16, "tunnelling_percent_of_conductivity": 8}, "ground_state": {"method": "r²SCAN", "program": "dft", "energy_above_hull_meV_per_atom": 23, "magnetic_order": "none"}, "notes_on_the_results": {"notes": ["The direction of the lowest principal value lies 4° from the normal to a and b.", "The conductivity would be 19% higher without four-phonon scattering, and 1% lower in the relaxation-time approximation.", "Our own correction for the longest sound waves, which phono3py's mesh samples poorly, gives 14% of the conductivity.", "The grains' walls are taken to scatter every phonon. The conductivity in grains includes 0.26 W/(m K) of tunnelling, which was calculated again with the walls' scattering added to the modes' widths. The values by axis within one grain include tunnelling.", "Tunnelling isn't calculated again for the mean values without four-phonon scattering and with one isotope of each element, but is held at 0.26 W/(m K).", "By the fitted force constants, the lowest optical mode at Γ is 105 cm⁻¹, moving the atoms mostly along c, with 61% of its kinetic energy on Zn, 25% on Sr and 12% on O; and the lowest mode of the waves that double the cell, at the zone-boundary point q = (1, 0, 0) ≡ (0, 1, 0), is 38 cm⁻¹, moving the atoms mostly along c, with 53% of its kinetic energy on Zn, 24% on Sr and 21% on O (14% on O3). Under 40 cm⁻¹ the fit can be off by tens of cm⁻¹, and can hide a weak instability. A mode can be low because its atoms are heavy, so these shares needn't show which atom is held most loosely.", "A separate calculation of its harmonic spectrum, by frozen waves, found no imaginary mode at its own wavevectors."]}, "run_times": {"this_property": ["Drawing of randomly displaced supercells: 1 s on 4 vCPUs (Intel Xeon).", "r²SCAN single point, 143 runs: from 4 s (27 atoms, 8 k-points) to 36 s (27 atoms, 12 k-points) on 4 vCPUs, summing to 31 min.", "r²SCAN single point, 18 runs: from 3 s (45 atoms, 4 k-points) to 10 s (45 atoms, 12 k-points) on 16 vCPUs, summing to 2.3 min.", "r²SCAN single point (45 atoms, 2×2×2 k-mesh): 3 s on one H100 GPU.", "r²SCAN DFPT permittivity and Born charges with their ground state (9 atoms, 96 k-points, further k-points of its own for the field's response): 11 s on 4 vCPUs (Intel Xeon 6975P-C).", "phono3py and FourPhonon, phonon Boltzmann transport with three-phonon scattering and randomly sampled four-phonon processes, after a fit of force constants to given forces (9 atoms, 1,170 three-phonon q-points): 7.5 min on 16 vCPUs (AMD EPYC).", "Together these used 4.7 vCPU-hours and 3 s of an H100."]}}